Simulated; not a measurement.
{"material": "La(111) on B-ended W₂B(001) (CuAl₂ structure)", "family": "metal films on borides", "design": {"metal": "La(111)", "substrate": "W2B(001):B"}, "interface": "La(111) on B-ended W₂B(001) (CuAl₂ structure)", "metal_structure": "fcc", "model": "A clean film on a clean face, at 0 K. It is strained to a common cell with at least six of its atoms to a layer, and never to a smaller one or a multiple of that, even where the two lattices match, so it usually meets the face at many different sites. The work of adhesion is the work to part them, or twice the metal's surface energy if that is less. The contact angle follows from it by the Young–Dupré equation.", "method": "r²SCAN+rVV10 with PAW at 450 eV, in the DFT code. The learned potential PET-MAD searched for the face's reconstruction and the film's placing, and DFT relaxed the lowest that it found, with the ceramic's lower half held and the film's outer layers rigid. There is no dipole correction. Each material's crystal and surface energy, and an insulator's band edges, were calculated once beforehand, and aren't among this design's timed runs.", "check_against_measurements": {"summary": "The work of adhesion was compared with published wetting, mostly read at second hand (Samsonov 1973, Passerone 2006 and 2007, and others). Nearly all is of liquid drops, whose works were divided by 0.78, the median ratio of the liquids' measured tensions to the calculated surface energies. On 18 pairs, changes were 1.21 J/m² off, against 1.36 for predicting none. All 18 were calculated to wet fully, though 13 were measured at over 90°, perhaps on oxidised faces. Each value is then twice the metal's surface energy, whatever the substrate. With one disputed pair, Cu on TiB₂, the method is no better than predicting no change. The height is unchecked. Those pairs are all on TiB₂, ZrB₂ and HfB₂, so the other borides are unchecked, as are films of Sb, Bi and compounds.", "properties": {"work of adhesion": {"bar": "missed, with an error in a change of 1.21 J/m² where at most 0.45 was allowed, and 55% of signs right where 80% were needed", "least_change_taken_as_resolved": "1.3 J/m²"}}}, "warnings": ["This face's ending names its highest atoms, or an ionic crystal's highest cation, which needn't make up its whole outer plane.", "To fit the cell, the film is strained by over 7% in one direction, far more than a thick film would hold. The work to part is that strained film's, while the metal's surface energy, which sets the contact angle and caps the work of adhesion, is the unstrained one."], "work_of_adhesion_J_per_m2": 1.7, "work_to_part_J_per_m2": 3.14, "work_to_part_before_sides_relax_J_per_m2": 3.4, "work_to_part_by_PET_MAD_J_per_m2": 2.77, "given_back_as_sides_relax_J_per_m2": {"film": 0.11, "ceramic": 0.15}, "contact_angle_degrees": 0, "metal_surface_energy_J_per_m2": 0.85, "ceramic_surface_energy_mean_of_both_faces_J_per_m2": 3.58, "first_layer_above_highest_ceramic_atom_angstrom": 2.05, "first_layer_to_nearest_ceramic_atom": {"La–W": {"least_angstrom": 2.88, "mean_angstrom": 3.24, "film_atoms": 8, "film_atoms_near_the_least": 5, "near_means_within_angstrom": 0.35}, "La–B": {"least_angstrom": 2.55, "mean_angstrom": 2.81, "film_atoms": 8, "film_atoms_near_the_least": 6, "near_means_within_angstrom": 0.35}}, "in_the_top_angstrom_of_a_cell_of_the_bare_face": "2 B and 4 W", "area_angstrom2": 92.4, "film_principal_strains": [0.0612, -0.0809], "angle_as_laid_between_film_shortest_in_plane_bond_and_face_shortest_repeat_degrees": 11.3, "k_mesh": [4, 2, 1], "crystals": ["W₂B is indexed in I4/mcm, with a = 5.551 Å, c = 4.748 Å, as DFT relaxed it. It started from the Crystallography Open Database's entry 1511333, which PET-MAD relaxed first."], "structure_relaxed_by_PET_MAD": {"cell_angstrom": [[5.551, 5.551, 0.0], [-5.551, 11.102, 0.0], [0.0, 0.0, 30.081]], "elements": ["W", "W", "W", "W", "W", "W", "W", "W", "W", "W", "W", "W", "B", "B", "B", "B", "B", "B", "W", "W", "W", "W", "W", "W", "W", "W", "W", "W", "W", "W", "B", "B", "B", "B", "B", "B", "W", "W", "W", "W", "W", "W", "W", "W", "W", "W", "W", "W", "B", "B", "B", "B", "B", "B", "W", "W", "W", "W", "W", "W", "W", "W", "W", "W", "W", "W", "B", "B", "B", "B", "B", "B", "La", "La", "La", "La", "La", "La", "La", "La", "La", "La", "La", "La", "La", "La", "La", "La", "La", "La", "La", "La", "La", "La", "La", "La", "La", "La", "La", "La", "La", "La", "La", "La"], "positions_angstrom": [[-1.029, 13.006, 5.502], [4.522, 7.456, 5.502], [-1.029, 7.456, 5.502], [1.036, 3.651, 5.5], [1.036, 9.202, 5.5], [-4.515, 9.202, 5.5], [-3.649, 12.139, 5.5], [1.902, 6.588, 5.5], [1.902, 12.139, 5.5], [3.643, 4.522, 5.502], [-1.908, 4.522, 5.502], [-1.908, 10.073, 5.502], [2.777, 2.777, 6.728], [2.777, 8.328, 6.728], [-2.774, 8.328, 6.728], [0.0, 0.002, 6.361], [0.0, 5.552, 6.361], [0.0, 11.103, 6.361], [1.798, 4.615, 7.799], [1.798, 10.165, 7.799], [-3.752, 10.165, 7.799], [-1.795, 12.039, 7.797], [3.756, 6.488, 7.797], [-1.795, 6.488, 7.797], [-0.937, 14.855, 7.798], [-0.937, 3.754, 7.798], [-0.937, 9.304, 7.798], [0.937, 1.797, 7.798], [0.937, 7.348, 7.798], [0.937, 12.899, 7.798], [0.0, 0.0, 9.002], [-0.0, 5.551, 9.002], [-0.0, 11.102, 9.002], [2.775, 2.775, 9.002], [2.775, 8.326, 9.002], [-2.775, 8.326, 9.002], [-0.949, 12.94, 10.207], [4.598, 7.384, 10.21], [-0.954, 7.386, 10.21], [0.954, 3.714, 10.207], [0.947, 9.271, 10.206], [-4.613, 9.256, 10.187], [-3.713, 12.052, 10.184], [1.837, 6.504, 10.213], [1.836, 12.046, 10.207], [3.709, 4.604, 10.209], [-1.833, 4.605, 10.214], [-1.835, 10.158, 10.184], [2.801, 2.786, 11.452], [2.779, 8.332, 11.408], [-2.796, 8.3, 11.432], [-5.578, 11.083, 11.404], [0.007, 5.554, 11.391], [0.012, 11.127, 11.424], [1.821, 4.589, 12.588], [1.806, 10.149, 12.588], [-3.733, 10.152, 12.484], [-1.848, 12.026, 12.553], [3.736, 6.509, 12.587], [-1.816, 6.51, 12.581], [-0.932, 14.812, 12.6], [-0.95, 3.736, 12.593], [-0.978, 9.301, 12.484], [0.968, 1.797, 12.484], [0.958, 7.378, 12.59], [0.931, 12.939, 12.606], [0.004, 0.001, 13.417], [0.003, 5.553, 13.262], [-0.016, 11.095, 13.449], [-2.78, 13.863, 13.431], [2.775, 8.33, 13.264], [-2.774, 8.33, 13.402], [5.009, 14.371, 15.304], [2.132, 11.714, 15.386], [4.472, 18.378, 15.534], [1.601, 15.43, 15.463], [-2.132, 15.976, 15.403], [0.52, 18.872, 15.303], [2.902, 8.572, 15.836], [5.788, 11.245, 15.839], [6.658, 12.35, 18.625], [3.995, 9.463, 18.62], [0.107, 10.105, 18.227], [2.912, 12.802, 18.233], [-0.149, 13.767, 18.545], [2.593, 16.461, 18.444], [-1.137, 16.901, 18.214], [1.576, 19.818, 18.384], [2.76, 5.235, 21.561], [5.536, 8.01, 21.561], [2.066, 8.704, 21.561], [4.842, 11.48, 21.561], [1.372, 12.174, 21.561], [4.148, 14.949, 21.561], [0.679, 15.643, 21.561], [3.454, 18.418, 21.561], [5.536, 13.561, 24.581], [2.76, 10.786, 24.581], [4.842, 17.03, 24.581], [2.066, 14.255, 24.581], [-1.403, 14.949, 24.581], [1.372, 17.724, 24.581], [3.454, 7.317, 24.581], [6.229, 10.092, 24.581]]}, "structure_relaxed_by_DFT": {"cell_angstrom": [[5.551, 5.551, 0.0], [-5.551, 11.102, 0.0], [0.0, 0.0, 30.081]], "elements": ["W", "W", "W", "W", "W", "W", "W", "W", "W", "W", "W", "W", "B", "B", "B", "B", "B", "B", "W", "W", "W", "W", "W", "W", "W", "W", "W", "W", "W", "W", "B", "B", "B", "B", "B", "B", "W", "W", "W", "W", "W", "W", "W", "W", "W", "W", "W", "W", "B", "B", "B", "B", "B", "B", "W", "W", "W", "W", "W", "W", "W", "W", "W", "W", "W", "W", "B", "B", "B", "B", "B", "B", "La", "La", "La", "La", "La", "La", "La", "La", "La", "La", "La", "La", "La", "La", "La", "La", "La", "La", "La", "La", "La", "La", "La", "La", "La", "La", "La", "La", "La", "La", "La", "La"], "positions_angstrom": [[-1.029, 13.006, 5.502], [4.522, 7.456, 5.502], [-1.029, 7.456, 5.502], [1.036, 3.651, 5.5], [1.036, 9.202, 5.5], [-4.515, 9.202, 5.5], [-3.649, 12.139, 5.5], [1.902, 6.588, 5.5], [1.902, 12.139, 5.5], [3.643, 4.522, 5.502], [-1.908, 4.522, 5.502], [-1.908, 10.073, 5.502], [2.777, 2.777, 6.728], [2.777, 8.328, 6.728], [-2.774, 8.328, 6.728], [0.0, 0.002, 6.361], [0.0, 5.552, 6.361], [0.0, 11.103, 6.361], [1.798, 4.615, 7.799], [1.798, 10.165, 7.799], [-3.752, 10.165, 7.799], [-1.795, 12.039, 7.797], [3.756, 6.488, 7.797], [-1.795, 6.488, 7.797], [-0.937, 14.855, 7.798], [-0.937, 3.754, 7.798], [-0.937, 9.304, 7.798], [0.937, 1.797, 7.798], [0.937, 7.348, 7.798], [0.937, 12.899, 7.798], [0.0, 0.0, 9.002], [0.0, 5.551, 9.002], [0.0, 11.102, 9.002], [2.775, 2.775, 9.002], [2.775, 8.326, 9.002], [-2.775, 8.326, 9.002], [-0.948, 12.932, 10.199], [4.592, 7.374, 10.204], [-0.959, 7.371, 10.208], [0.958, 3.729, 10.205], [0.959, 9.279, 10.207], [-4.604, 9.264, 10.19], [-3.719, 12.056, 10.173], [1.825, 6.51, 10.21], [1.836, 12.044, 10.207], [3.713, 4.603, 10.205], [-1.824, 4.594, 10.21], [-1.827, 10.145, 10.177], [2.804, 2.787, 11.424], [2.781, 8.328, 11.41], [-2.795, 8.297, 11.415], [-5.566, 11.08, 11.39], [-0.001, 5.549, 11.399], [0.016, 11.126, 11.415], [1.814, 4.564, 12.572], [1.802, 10.138, 12.581], [-3.725, 10.146, 12.491], [-1.833, 12.042, 12.53], [3.757, 6.511, 12.572], [-1.815, 6.517, 12.59], [-0.933, 14.812, 12.584], [-0.961, 3.733, 12.621], [-0.984, 9.304, 12.476], [0.978, 1.797, 12.469], [0.966, 7.36, 12.604], [0.938, 12.94, 12.59], [-0.003, -0.011, 13.436], [0.01, 5.548, 13.283], [-0.0, 11.102, 13.465], [-2.763, 13.874, 13.46], [2.77, 8.319, 13.284], [-2.775, 8.316, 13.437], [5.011, 14.424, 15.288], [2.043, 11.7, 15.434], [4.438, 18.302, 15.503], [1.401, 15.223, 15.49], [-2.236, 16.032, 15.36], [0.718, 18.715, 15.34], [3.052, 8.445, 15.818], [5.488, 11.167, 15.864], [7.004, 12.463, 18.78], [3.945, 9.48, 18.925], [0.282, 9.989, 18.565], [3.172, 13.031, 18.657], [-0.067, 13.648, 18.819], [2.747, 16.645, 18.733], [-0.895, 16.972, 18.606], [1.635, 19.936, 18.642], [2.72, 5.28, 21.714], [5.495, 8.055, 21.714], [2.026, 8.749, 21.714], [4.801, 11.525, 21.714], [1.332, 12.218, 21.714], [4.107, 14.994, 21.714], [0.638, 15.688, 21.714], [3.414, 18.463, 21.714], [5.495, 13.606, 24.733], [2.72, 10.831, 24.733], [4.801, 17.076, 24.733], [2.026, 14.3, 24.733], [-1.444, 14.994, 24.733], [1.332, 17.769, 24.733], [3.413, 7.362, 24.733], [6.189, 10.137, 24.733]]}, "work_of_adhesion_is_capped": "The calculated work to part is larger than the metal's own work of cohesion, so the work of adhesion is the latter. The work to part is the interface's, and a margin of under about 0.1 J/m² doesn't settle which would break first.", "run_times": ["search of a film's placings with PET-MAD (104 atoms): 59 s on 16 vCPUs (AMD EPYC).", "r²SCAN+rVV10 relaxation of a slab, 5 runs (32 to 104 atoms): 117 to 1,452 s each on 16 vCPUs (AMD EPYC, Intel Xeon)."]}